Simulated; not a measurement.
{"formula": "TlTaTeO6", "space_group": "P312", "property": "electric field gradients and quadrupole couplings", "method": {"name": "r²SCAN", "program": "dft", "known_error": "In our tests on 74 crystals, 83 quadrupole couplings of various elements lay typically 10% from the measured ones, and within 25% four times in five, though small ones can be far off."}, "notes": ["The gradients are for atoms at rest. Vzz is the tensor's principal value of largest size. A coupling is the size of eQVzz/h, for the isotope's tabulated quadrupole moment Q (Stone, IAEA, INDC(NDS)-0833, 2021).", "Spin–orbit coupling is left out, which can move the gradients at and beside Tl, Ta and Te. In our tests it moved some heavy elements' by next to nothing, and Bi's in Bi₂Se₃ by over half.", "We haven't compared a gradient at Tl with measurement, so the known error doesn't cover it.", "The remaining notes are on the crystal's structure and ground state.", "The gap in r²SCAN is typically 20 to 30% too narrow, by our tests."], "structure": {"cell": {"a": 5.312, "c": 6.165}, "sites": [["Tl", "1a", 0, 0, 0], ["Ta", "1d", "1/3", "2/3", 0.5], ["Te", "1f", "2/3", "1/3", 0.5], ["O", "6l", 0.3973, 0.0086, 0.6773]], "relaxed_in": "r²SCAN", "starting_structure": "a calculated one from the Alexandria database"}, "values": {"sites": {"Tl": {"Vzz_1e21_V_per_m2": -6.93, "asymmetry": 0.0}, "Ta": {"Vzz_1e21_V_per_m2": 12.5, "asymmetry": 0.0, "isotope": "181Ta", "quadrupole_coupling_size_MHz": 958, "highest_NQR_line_MHz": 205}, "Te": {"Vzz_1e21_V_per_m2": 0.29, "asymmetry": 0.0}, "O": {"Vzz_1e21_V_per_m2": 9.27, "asymmetry": 0.2, "Vzz_axis": "at 12° to its shortest bond (to Te)", "isotope": "17O", "quadrupole_coupling_size_MHz": 5.74, "highest_NQR_line_MHz": 1.71}}}, "ground_state": {"method": "r²SCAN", "program": "dft", "energy_above_hull_meV_per_atom": 87, "magnetic_order": "none"}, "notes_on_the_results": {"notes": ["By Löwdin's projections, O's p orbital along the axis of Vzz holds 1.51 electrons, and the two across it 1.74 each on average. These counts move charge from anions to cations, so they compare only between sites with like neighbours, and to about 0.03 electron. In our tests such counts followed large changes of a gradient, but not always those of about 10%.", "The remaining notes are on the crystal's structure and ground state.", "The crystal lies 87 meV per atom above another structure of this formula, one built by analogy with a form of TlTaWO₆, in space group Ima2."]}, "run_times": {"this_property": ["r²SCAN single point with electric field gradients (9 atoms, 294 k-points): 17 s on 4 vCPUs (Intel Xeon).", "r²SCAN single point (9 atoms, 294 k-points): 18 s on 4 vCPUs (Intel Xeon).", "Together these used 2.3 vCPU-minutes."]}}